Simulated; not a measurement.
{"formula": "TiRhAs", "space_group": "Pnma", "property": "Seebeck coefficient against doping and temperature", "of": {"carriers": "electrons"}, "method": {"name": "Boltzmann equation at a constant relaxation time, on r²SCAN's bands with spin–orbit coupling", "program": "The DFT code and BoltzTraP2 26.3.1", "known_error": "In our tests on six undoped semimetals at 300 K, it had the wrong sign in four, and missed the measured coefficients by 9 to 177 μV/K. In later tests with the DFT code on ScAs and WSi₂, whose bands overlap by over 1 eV, it had the right signs, and missed their small coefficients by up to 7 μV/K. Our only test on a doped crystal whose bands overlap by over 0.1 eV in r²SCAN was Cu₃SbSe₄, which is really a semiconductor, and there it missed measured coefficients by up to 340 μV/K."}, "notes": ["BoltzTraP2 interpolated the bands from 691 k-points that symmetry leaves distinct, and misses further points near the edges by about 2 meV.", "Each mass is that of one parabolic band with as many electrons and the same conductivity or Seebeck coefficient. Those are of the electrons alone, and count the undoped crystal's own among them.", "The values without an axis are for grains of all orientations side by side.", "While one sign of carrier conducts, the coefficient depends on how the relaxation time changes with energy, and not on its length. The second set of values has scattering in proportion to the density of states, which in doped crystals missed measurements by more, nearly always falling short, and sometimes had the wrong sign. Among undoped semimetals it had the measured sign in CoSi, NbP, NbAs, TaAs and ScAs, but on r²SCAN's bands not in Fe₂VAl.", "Doping only moves the Fermi level in the static crystal's bands, which is crude at 10²¹ per cm³. Phonon drag and polarons are left out, and whether the crystal can be so doped or so heated isn't calculated.", "The remaining notes are on the crystal's structure and ground state.", "A real form can lie above another if it is made at high pressure or temperature. DFT can also misrank two forms, as r²SCAN puts rutile above anatase, and hcp Co above bcc."], "caution": "Some of these results are doubtful; see the notes after them.", "values": {"net_doping_per_cm3": [1e+18, 1e+19, 1e+20, 1e+21], "seebeck_coefficient_microvolt_per_K": {"300 K": [25, 23, 6, -28], "600 K": [16, 15, 7, -38], "900 K": [14, 14, 9, -26]}, "seebeck_coefficient_with_scattering_by_density_of_states_microvolt_per_K": {"300 K": [-41, -41, -39, 8], "600 K": [-37, -36, -34, 2], "900 K": [-26, -26, -24, -2]}, "seebeck_coefficient_by_axis_microvolt_per_K": {"a": {"300 K": [8, 6, -7, -18], "600 K": [9, 8, 2, -24], "900 K": [15, 15, 12, -12]}, "b": {"300 K": [34, 32, 11, -41], "600 K": [22, 21, 9, -56], "900 K": [18, 17, 12, -36]}, "c": {"300 K": [36, 35, 20, -26], "600 K": [19, 19, 12, -35], "900 K": [8, 7, 4, -29]}}, "conductivity_over_relaxation_time_1e18_per_ohm_m_s": {"300 K": [20, 20, 20, 36], "600 K": [28, 28, 27, 34], "900 K": [34, 34, 34, 36]}, "conductivity_over_relaxation_time_by_axis_1e18_per_ohm_m_s": {"a": {"300 K": [24, 24, 24, 41], "600 K": [31, 31, 31, 38], "900 K": [37, 37, 37, 38]}, "b": {"300 K": [18, 18, 18, 38], "600 K": [28, 28, 28, 37], "900 K": [38, 38, 38, 41]}, "c": {"300 K": [19, 19, 18, 28], "600 K": [24, 24, 23, 27], "900 K": [28, 28, 28, 30]}}, "undoped_seebeck_coefficient_microvolt_per_K": {"300 K": 25, "600 K": 16, "900 K": 14}, "undoped_seebeck_coefficient_with_scattering_by_density_of_states_microvolt_per_K": {"300 K": -41, "600 K": -37, "900 K": -26}, "undoped_seebeck_coefficient_by_axis_microvolt_per_K": {"a": {"300 K": 8, "600 K": 9, "900 K": 15}, "b": {"300 K": 34, "600 K": 22, "900 K": 18}, "c": {"300 K": 37, "600 K": 19, "900 K": 8}}, "undoped_conductivity_over_relaxation_time_1e18_per_ohm_m_s": {"300 K": 20, "600 K": 28, "900 K": 34}, "undoped_conductivity_over_relaxation_time_by_axis_1e18_per_ohm_m_s": {"a": {"300 K": 24, "600 K": 31, "900 K": 37}, "b": {"300 K": 18, "600 K": 28, "900 K": 38}, "c": {"300 K": 19, "600 K": 24, "900 K": 28}}, "undoped_carriers_of_each_sign_per_cm3": {"300 K": 1.7e+20, "600 K": 3.6e+20, "900 K": 6.7e+20}, "fermi_level_above_the_conduction_band_bottom_eV": {"300 K": [0.11, 0.11, 0.12, 0.26], "600 K": [0.13, 0.13, 0.14, 0.24], "900 K": [0.15, 0.15, 0.16, 0.23]}, "conductivity_mass_in_electron_masses": {"300 K": [0.39, 0.4, 0.42, 0.79], "600 K": [0.6, 0.6, 0.62, 0.91], "900 K": [0.92, 0.92, 0.94, 1.2]}, "seebeck_mass_in_electron_masses": {"300 K": [0.9, 0.91, 0.94, 0.97], "600 K": [1.0, 1.0, 1.0, 1.0], "900 K": [1.2, 1.2, 1.2, 1.2]}, "highest_power_factor_over_relaxation_time_1e10_W_per_m_K2_s": {"300 K": 3.9, "600 K": 5.1, "900 K": 2.4}, "doping_at_that_power_factor_per_cm3": {"300 K": 6e+20, "600 K": 1e+21, "900 K": 1e+21}, "seebeck_coefficient_at_that_power_factor_microvolt_per_K": {"300 K": -37, "600 K": -38, "900 K": -26}, "overlap_of_these_bands_eV": 0.14}, "structure": {"cell": {"a": 6.363, "b": 3.811, "c": 7.392}, "sites": [["Ti", "4c", 0.0318, 0.25, 0.1821], ["Rh", "4c", 0.1427, 0.25, 0.5643], ["As", "4c", 0.2485, 0.25, 0.8783]], "relaxed_in": "r²SCAN", "starting_structure": "a measured one from the Crystallography Open Database"}, "ground_state": {"method": "r²SCAN", "program": "dft", "energy_above_hull_meV_per_atom": 53, "magnetic_order": "none"}, "notes_on_the_results": {"notes": ["The undoped crystal's own electrons and holes change the coefficient by 10 μV/K or more up to 10²⁰ per cm³ at 300 K, up to 10²¹ at 600 K and up to 10²¹ at 900 K, and the second set's often at heavier doping and lower temperature too. Those values, of which some even have their sign reversed, hang on the overlap, and on giving electrons and holes the same relaxation time. r²SCAN can close a real gap. HSE06 gives these bands no gap.", "The bands have an overlap of 0.14 eV, against an overlap of 0.14 eV without spin–orbit coupling. A narrow gap or an overlap can change much with the method, and these results with it.", "Within 0.3 eV of their bottom, the conduction bands have minima at a point near k = (0.25, 0, 0.29) (4 valleys). Here k is in the reciprocal axes of the conventional cell. Valleys with a barrier of under 15 meV between them count as one.", "If the real crystal has a gap, even HSE06 may leave it too narrow or closed, since the structure was relaxed without one, which can move the bonds that set it.", "The undoped values hang on the overlap, and the coefficient above all on the assumption that electrons and holes have the same relaxation time. At 300, 600 and 900 K the two sets disagree even in its sign, so the bands alone don't settle it.", "The highest power factor is sought among the dopings of 10¹⁷ to 10²¹ per cm³ that give the coefficient the carriers' own sign, and leave the Fermi level within 0.5 eV of the overlap. At 600 and 900 K it is still rising at one of those limits. At 300, 600 and 900 K its coefficient is under 100 μV/K in size, so the carriers' own conduction of heat would leave a poor thermoelectric.", "The remaining notes are on the crystal's structure and ground state.", "The crystal lies 53 meV per atom above another structure of this formula, one from OQMD in space group F-43m.", "The ground state's bands, in r²SCAN, touch or overlap only slightly, and that functional can close a real gap."]}, "run_times": {"this_property": ["r²SCAN+SOC single point with band energies, 6 runs (12 atoms, 320 k-points): from 44 s (bands at 52 k-points) to 72 s (bands at 176 k-points) on 16 vCPUs (AMD EPYC), summing to 6.0 min.", "BoltzTraP2, band interpolation and Boltzmann transport (12 atoms, 16 bands, 691 irreducible k-points): 30 s on 4 vCPUs (AMD EPYC).", "BoltzTraP2, band interpolation and search for valleys (12 atoms, 16 bands, 691 irreducible k-points): 23 s on 4 vCPUs (AMD EPYC).", "Together these used 99 vCPU-minutes."]}}